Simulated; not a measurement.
{"material": "amorphous La₀.₆Ga₀.₄O₁.₅ on GaN", "family": "amorphous insulators on GaN and silicon carbide", "design": {"channel": "GaN", "host": "La", "guest": "Ga", "share": 0.4, "nitrogen": 0}, "what": "one periodic stack of amorphous La₀.₆Ga₀.₄O₁.₅ and GaN(0001), with two interfaces", "formula": "Ga137La25H18N120O72", "method": "Quenched from the melt with the learned potential PET-MAD, and partly relaxed in r²SCAN with the channel's inner planes held. The barriers use this stack's line-up, HSE06 edges for the channel, and dielectric-dependent PBE0 edges for the vibrating glass. The channel is two mirrored halves, whose backs are capped with hydrogen and face each other across a gap.", "check_against_measurements": {"summary": "Barriers for holes were compared with 18 photoemission values from three groups, mostly of simple oxides on GaN. A change of insulator within one group's values was 0.63 eV off, against 1.03 eV for predicting no change, but among the metal oxides alone it was hardly better than predicting no change. Barriers for electrons failed the same check (1.6 eV off, no better than no change), and oxynitrides, the interface's own dipole and the other properties are unchecked.", "properties": {"barrier for holes": {"bar": "missed, with an error in a change of 0.63 eV, where 0.5 was allowed and predicting no change gives 1.03", "least_change_taken_as_resolved": "0.65 eV"}}, "failed": {"barrier for electrons": "an error in a change of 1.63 eV, against a bar of 0.50 and 1.60 for predicting no change"}}, "known_limit": "Against 12 measured cases on GaN and SiC, ten of this method's conduction edges were within about 0.8 eV, as often high as low. MgO's was about 3 eV too low, and that of an oxide of Al and Ti 1.5 eV too high. So a change in the barrier for electrons between insulators was no better than predicting none.", "caveats": ["By our own rule, a cell is partly crystallised if its cations' strongest Bragg peak is over half a perfect crystal's. Glassy ones have 0.15 to 0.4 of it, and some lie between.", "The hybrid's gaps of these glasses can miss those of real films by about 2 eV either way. Silica's is 9.9 eV against a measured 8.9 (Afanas'ev and Stesmans, 2000), and MgO's barriers on GaN are 2.3 eV for holes and 0.1 for electrons, against a measured 1.2 and 2.8 (Supardan and colleagues, 2019)."], "against_photoemission": "This very pair wasn't compared. In the check's La₂O₃ on GaN, the barrier for holes is 0.97 eV below one group's measured value. This design may miss by another amount.", "quench_ps": 13.8, "partly_crystallised": false, "strongest_bragg_peak_of_the_cations": 0.255, "barriers_ev": {"electrons": 1.477, "holes": 0.728}, "r2scan_gap_at_one_k_point_ev": 2.019, "largest_force_left_ev_angstrom": 0.13, "structure_from_learned_potential": {"lattice_angstrom": [[9.567, 5.524, 0.0], [-9.567, 5.524, 0.0], [0.0, 0.0, 47.365]], "sites_fractional": [["Ga", 0.0004, 0.4971, 0.5908], ["Ga", 0.1638, 0.8291, 0.5914], ["Ga", 0.9968, 0.9964, 0.5921], ["Ga", 0.1655, 0.328, 0.5957], ["Ga", 0.3312, 0.6621, 0.5897], ["Ga", 0.3344, 0.1652, 0.5912], ["Ga", 0.502, 0.4968, 0.5934], ["Ga", 0.6614, 0.8278, 0.5913], ["Ga", 0.5009, 0.9987, 0.5901], ["Ga", 0.6676, 0.3323, 0.5921], ["Ga", 0.8329, 0.6632, 0.5932], ["Ga", 0.8333, 0.163, 0.5939], ["N", 0.165, 0.6648, 0.5776], ["N", 0.3305, 0.9957, 0.5784], ["N", 0.1656, 0.1628, 0.5794], ["N", 0.333, 0.4936, 0.5799], ["N", 0.4984, 0.8316, 0.5775], ["N", 0.5013, 0.3318, 0.5786], ["N", 0.6676, 0.6633, 0.5791], ["N", 0.8306, 0.9967, 0.5787], ["N", 0.6687, 0.1666, 0.5793], ["N", 0.8321, 0.4976, 0.5787], ["N", 0.9978, 0.8293, 0.5794], ["N", 0.0, 0.3288, 0.5796], ["Ga", 0.1664, 0.6666, 0.5368], ["Ga", 0.3326, 0.9994, 0.5371], ["Ga", 0.1663, 0.1667, 0.538], ["Ga", 0.333, 0.4979, 0.5381], ["Ga", 0.5002, 0.8332, 0.5367], ["Ga", 0.5005, 0.3336, 0.5374], ["Ga", 0.6669, 0.666, 0.5377], ["Ga", 0.833, 1.0, 0.5376], ["Ga", 0.6679, 0.1673, 0.5376], ["Ga", 0.833, 0.4999, 0.5374], ["Ga", 0.9994, 0.8327, 0.5376], ["Ga", 0.0003, 0.3321, 0.5381], ["N", 0.0, 0.5, 0.524], ["N", 0.1667, 0.8333, 0.524], ["N", 0.0, 0.0, 0.524], ["N", 0.1667, 0.3333, 0.524], ["N", 0.3333, 0.6667, 0.524], ["N", 0.3333, 0.1667, 0.524], ["N", 0.5, 0.5, 0.524], ["N", 0.6667, 0.8333, 0.524], ["N", 0.5, 0.0, 0.524], ["N", 0.6667, 0.3333, 0.524], ["N", 0.8333, 0.6667, 0.524], ["N", 0.8333, 0.1667, 0.524], ["Ga", 0.0, 0.5, 0.4827], ["Ga", 0.1667, 0.8333, 0.4827], ["Ga", 0.0, 0.0, 0.4827], ["Ga", 0.1667, 0.3333, 0.4827], ["Ga", 0.3333, 0.6667, 0.4827], ["Ga", 0.3333, 0.1667, 0.4827], ["Ga", 0.5, 0.5, 0.4827], ["Ga", 0.6667, 0.8333, 0.4827], ["Ga", 0.5, 0.0, 0.4827], ["Ga", 0.6667, 0.3333, 0.4827], ["Ga", 0.8333, 0.6667, 0.4827], ["Ga", 0.8333, 0.1667, 0.4827], ["N", 0.1667, 0.6667, 0.4692], ["N", 0.3333, 1.0, 0.4692], ["N", 0.1667, 0.1667, 0.4692], ["N", 0.3333, 0.5, 0.4692], ["N", 0.5, 0.8333, 0.4692], ["N", 0.5, 0.3333, 0.4692], ["N", 0.6667, 0.6667, 0.4692], ["N", 0.8333, 1.0, 0.4692], ["N", 0.6667, 0.1667, 0.4692], ["N", 0.8333, 0.5, 0.4692], ["N", 0.0, 0.8333, 0.4692], ["N", 1.0, 0.3333, 0.4692], ["Ga", 0.1667, 0.6667, 0.4279], ["Ga", 0.3333, 1.0, 0.4279], ["Ga", 0.1667, 0.1667, 0.4279], ["Ga", 0.3333, 0.5, 0.4279], ["Ga", 0.5, 0.8333, 0.4279], ["Ga", 0.5, 0.3333, 0.4279], ["Ga", 0.6667, 0.6667, 0.4279], ["Ga", 0.8333, 1.0, 0.4279], ["Ga", 0.6667, 0.1667, 0.4279], ["Ga", 0.8333, 0.5, 0.4279], ["Ga", 0.0, 0.8333, 0.4279], ["Ga", 1.0, 0.3333, 0.4279], ["N", 0.0, 0.5, 0.4144], ["N", 0.1667, 0.8333, 0.4144], ["N", 0.0, 0.0, 0.4144], ["N", 0.1667, 0.3333, 0.4144], ["N", 0.3333, 0.6667, 0.4144], ["N", 0.3333, 0.1667, 0.4144], ["N", 0.5, 0.5, 0.4144], ["N", 0.6667, 0.8333, 0.4144], ["N", 0.5, 0.0, 0.4144], ["N", 0.6667, 0.3333, 0.4144], ["N", 0.8333, 0.6667, 0.4144], ["N", 0.8333, 0.1667, 0.4144], ["Ga", 0.0, 0.5, 0.373], ["Ga", 0.1667, 0.8333, 0.373], ["Ga", 0.0, 0.0, 0.373], ["Ga", 0.1667, 0.3333, 0.373], ["Ga", 0.3333, 0.6667, 0.373], ["Ga", 0.3333, 0.1667, 0.373], ["Ga", 0.5, 0.5, 0.373], ["Ga", 0.6667, 0.8333, 0.373], ["Ga", 0.5, 0.0, 0.373], ["Ga", 0.6667, 0.3333, 0.373], ["Ga", 0.8333, 0.6667, 0.373], ["Ga", 0.8333, 0.1667, 0.373], ["N", 0.1667, 0.6667, 0.3595], ["N", 0.3333, 1.0, 0.3595], ["N", 0.1667, 0.1667, 0.3595], ["N", 0.3333, 0.5, 0.3595], ["N", 0.5, 0.8333, 0.3595], ["N", 0.5, 0.3333, 0.3595], ["N", 0.6667, 0.6667, 0.3595], ["N", 0.8333, 1.0, 0.3595], ["N", 0.6667, 0.1667, 0.3595], ["N", 0.8333, 0.5, 0.3595], ["N", 0.0, 0.8333, 0.3595], ["N", 1.0, 0.3333, 0.3595], ["H", 0.3333, 1.0, 0.338], ["H", 0.1667, 0.1667, 0.338], ["H", 0.3333, 0.5, 0.338], ["H", 0.5, 0.8333, 0.338], ["H", 0.6667, 0.6667, 0.338], ["H", 0.6667, 0.1667, 0.338], ["H", 0.8333, 0.5, 0.338], ["H", 0.0, 0.8333, 0.338], ["H", 1.0, 0.3333, 0.338], ["Ga", 0.9995, 0.5012, 0.9981], ["Ga", 0.1611, 0.8321, 0.0002], ["Ga", 0.999, 0.0018, 0.01], ["Ga", 0.1663, 0.3347, 0.9977], ["Ga", 0.3321, 0.6691, 0.9992], ["Ga", 0.3347, 0.167, 0.9979], ["Ga", 0.5, 0.5061, 0.9987], ["Ga", 0.6772, 0.8418, 0.0007], ["Ga", 0.5033, 0.0019, 0.9981], ["Ga", 0.6616, 0.3376, 0.9973], ["Ga", 0.8286, 0.6664, 0.0094], ["Ga", 0.8334, 0.1717, 0.0005], ["N", 0.1642, 0.6676, 0.0132], ["N", 0.3324, 0.9991, 0.0124], ["N", 0.1688, 0.1686, 0.0131], ["N", 0.3311, 0.5005, 0.0127], ["N", 0.5039, 0.8353, 0.0126], ["N", 0.4972, 0.3367, 0.0125], ["N", 0.664, 0.6692, 0.0151], ["N", 0.836, 0.0081, 0.016], ["N", 0.6656, 0.1727, 0.0126], ["N", 0.8318, 0.4999, 0.0131], ["N", 0.9967, 0.8334, 0.016], ["N", 0.002, 0.3373, 0.013], ["Ga", 0.1665, 0.6661, 0.0544], ["Ga", 0.3343, 0.0005, 0.054], ["Ga", 0.1707, 0.1707, 0.0554], ["Ga", 0.333, 0.5003, 0.054], ["Ga", 0.4996, 0.8337, 0.0542], ["Ga", 0.5003, 0.3341, 0.0539], ["Ga", 0.6634, 0.6664, 0.0563], ["Ga", 0.8312, 0.001, 0.0568], ["Ga", 0.6658, 0.1672, 0.0541], ["Ga", 0.8332, 0.4964, 0.0553], ["Ga", 0.0016, 0.8331, 0.0576], ["Ga", 0.0009, 0.334, 0.0542], ["N", 0.0, 0.5, 0.0683], ["N", 0.1667, 0.8333, 0.0683], ["N", 0.0, 0.0, 0.0683], ["N", 0.1667, 0.3333, 0.0683], ["N", 0.3333, 0.6667, 0.0683], ["N", 0.3333, 0.1667, 0.0683], ["N", 0.5, 0.5, 0.0683], ["N", 0.6667, 0.8333, 0.0683], ["N", 0.5, 0.0, 0.0683], ["N", 0.6667, 0.3333, 0.0683], ["N", 0.8333, 0.6667, 0.0683], ["N", 0.8333, 0.1667, 0.0683], ["Ga", 0.0, 0.5, 0.1097], ["Ga", 0.1667, 0.8333, 0.1097], ["Ga", 0.0, 0.0, 0.1097], ["Ga", 0.1667, 0.3333, 0.1097], ["Ga", 0.3333, 0.6667, 0.1097], ["Ga", 0.3333, 0.1667, 0.1097], ["Ga", 0.5, 0.5, 0.1097], ["Ga", 0.6667, 0.8333, 0.1097], ["Ga", 0.5, 0.0, 0.1097], ["Ga", 0.6667, 0.3333, 0.1097], ["Ga", 0.8333, 0.6667, 0.1097], ["Ga", 0.8333, 0.1667, 0.1097], ["N", 0.1667, 0.6667, 0.1232], ["N", 0.3333, 1.0, 0.1232], ["N", 0.1667, 0.1667, 0.1232], ["N", 0.3333, 0.5, 0.1232], ["N", 0.5, 0.8333, 0.1232], ["N", 0.5, 0.3333, 0.1232], ["N", 0.6667, 0.6667, 0.1232], ["N", 0.8333, 1.0, 0.1232], ["N", 0.6667, 0.1667, 0.1232], ["N", 0.8333, 0.5, 0.1232], ["N", 0.0, 0.8333, 0.1232], ["N", 1.0, 0.3333, 0.1232], ["Ga", 0.1667, 0.6667, 0.1645], ["Ga", 0.3333, 1.0, 0.1645], ["Ga", 0.1667, 0.1667, 0.1645], ["Ga", 0.3333, 0.5, 0.1645], ["Ga", 0.5, 0.8333, 0.1645], ["Ga", 0.5, 0.3333, 0.1645], ["Ga", 0.6667, 0.6667, 0.1645], ["Ga", 0.8333, 1.0, 0.1645], ["Ga", 0.6667, 0.1667, 0.1645], ["Ga", 0.8333, 0.5, 0.1645], ["Ga", 0.0, 0.8333, 0.1645], ["Ga", 1.0, 0.3333, 0.1645], ["N", 0.0, 0.5, 0.178], ["N", 0.1667, 0.8333, 0.178], ["N", 0.0, 0.0, 0.178], ["N", 0.1667, 0.3333, 0.178], ["N", 0.3333, 0.6667, 0.178], ["N", 0.3333, 0.1667, 0.178], ["N", 0.5, 0.5, 0.178], ["N", 0.6667, 0.8333, 0.178], ["N", 0.5, 0.0, 0.178], ["N", 0.6667, 0.3333, 0.178], ["N", 0.8333, 0.6667, 0.178], ["N", 0.8333, 0.1667, 0.178], ["Ga", 0.0, 0.5, 0.2193], ["Ga", 0.1667, 0.8333, 0.2193], ["Ga", 0.0, 0.0, 0.2193], ["Ga", 0.1667, 0.3333, 0.2193], ["Ga", 0.3333, 0.6667, 0.2193], ["Ga", 0.3333, 0.1667, 0.2193], ["Ga", 0.5, 0.5, 0.2193], ["Ga", 0.6667, 0.8333, 0.2193], ["Ga", 0.5, 0.0, 0.2193], ["Ga", 0.6667, 0.3333, 0.2193], ["Ga", 0.8333, 0.6667, 0.2193], ["Ga", 0.8333, 0.1667, 0.2193], ["N", 0.1667, 0.6667, 0.2328], ["N", 0.3333, 1.0, 0.2328], ["N", 0.1667, 0.1667, 0.2328], ["N", 0.3333, 0.5, 0.2328], ["N", 0.5, 0.8333, 0.2328], ["N", 0.5, 0.3333, 0.2328], ["N", 0.6667, 0.6667, 0.2328], ["N", 0.8333, 1.0, 0.2328], ["N", 0.6667, 0.1667, 0.2328], ["N", 0.8333, 0.5, 0.2328], ["N", 0.0, 0.8333, 0.2328], ["N", 1.0, 0.3333, 0.2328], ["H", 0.3333, 1.0, 0.2544], ["H", 0.1667, 0.1667, 0.2544], ["H", 0.3333, 0.5, 0.2544], ["H", 0.5, 0.8333, 0.2544], ["H", 0.6667, 0.6667, 0.2544], ["H", 0.6667, 0.1667, 0.2544], ["H", 0.8333, 0.5, 0.2544], ["H", 0.0, 0.8333, 0.2544], ["H", 1.0, 0.3333, 0.2544], ["Ga", 0.1949, 0.0968, 0.8704], ["O", 0.0117, 0.5971, 0.685], ["O", 0.8126, 0.6812, 0.7395], ["O", 0.485, 0.0038, 0.6298], ["O", 0.6258, 0.8559, 0.8893], ["Ga", 0.5011, 0.1679, 0.6466], ["La", 0.4559, 0.3619, 0.9289], ["O", 0.3278, 0.6705, 0.9604], ["O", 0.1417, 0.7055, 0.9143], ["O", 0.6027, 0.1093, 0.8515], ["O", 0.6371, 0.3438, 0.8101], ["O", 0.3248, 0.1427, 0.8993], ["La", 0.5377, 0.5212, 0.7277], ["O", 0.1025, 0.9121, 0.8595], ["O", 0.375, 0.1371, 0.8455], ["La", 0.7249, 0.5051, 0.8442], ["La", 0.2368, 0.6924, 0.7129], ["O", 0.8844, 0.6499, 0.8823], ["O", 0.0393, 0.6044, 0.7573], ["O", 0.0997, 0.3926, 0.7972], ["O", 0.0514, 0.1947, 0.6902], ["O", 0.5794, 0.3368, 0.7445], ["La", 0.308, 0.9609, 0.9347], ["La", 0.3596, 0.9472, 0.8154], ["O", 0.5098, 0.0045, 0.9594], ["Ga", 0.3344, 0.8336, 0.6422], ["O", 0.6678, 0.5028, 0.6876], ["La", 0.5352, 0.8175, 0.7589], ["O", 0.1577, 0.3154, 0.9588], ["O", 0.841, 0.641, 0.6335], ["O", 0.3913, 0.8152, 0.6764], ["Ga", 0.0792, 0.4974, 0.8241], ["La", 0.9768, 0.0908, 0.9385], ["La", 0.068, 0.0871, 0.7934], ["O", 0.1739, 0.5077, 0.8582], ["Ga", 0.499, 0.1747, 0.8764], ["O", 0.9857, 0.5013, 0.9594], ["La", 0.1163, 0.7126, 0.8674], ["O", 0.1826, 0.2141, 0.8417], ["O", 0.8701, 0.0627, 0.8311], ["Ga", 0.3668, 0.2894, 0.8284], ["O", 0.4978, 0.0945, 0.7823], ["Ga", 0.0417, 0.719, 0.7866], ["O", 0.8981, 0.3986, 0.838], ["O", 0.5318, 0.719, 0.7116], ["Ga", 0.8871, 0.2034, 0.7376], ["O", 0.6585, 0.3575, 0.9584], ["O", 0.2483, 0.5008, 0.6877], ["Ga", 0.1267, 0.494, 0.765], ["Ga", 0.0031, 0.649, 0.6488], ["Ga", 0.7661, 0.6955, 0.7767], ["O", 0.5296, 0.506, 0.6323], ["Ga", 0.1864, 0.3419, 0.7114], ["O", 0.0422, 0.0997, 0.8905], ["La", 0.9981, 0.255, 0.8639], ["O", 0.7364, 0.8605, 0.9644], ["O", 0.6179, 0.3431, 0.8933], ["O", 0.4822, 0.4486, 0.8465], ["O", 0.0023, 0.5038, 0.6294], ["O", 0.5242, 0.5429, 0.9608], ["Ga", 0.5204, 0.2735, 0.78], ["O", 0.1433, 0.6841, 0.815], ["La", 0.4376, 0.6252, 0.8608], ["La", 0.9103, 0.9301, 0.7198], ["La", 0.468, 0.6437, 0.663], ["O", 0.1455, 0.9123, 0.786], ["La", 0.9279, 0.6646, 0.9342], ["O", 0.3315, 0.1632, 0.9592], ["La", 0.3545, 0.0979, 0.7259], ["O", 0.8639, 0.648, 0.802], ["O", 0.3506, 0.1673, 0.6301], ["O", 0.3266, 0.3065, 0.7178], ["La", 0.7376, 0.1953, 0.8056], ["O", 0.4, 0.5489, 0.9068], ["O", 0.48, 0.1348, 0.6839], ["O", 0.6577, 0.3289, 0.6328], ["O", 0.6884, 0.7376, 0.8413], ["O", 0.1397, 0.9851, 0.7038], ["O", 0.9055, 0.8536, 0.923], ["La", 0.1663, 0.1193, 0.6609], ["O", 0.3444, 0.2474, 0.7906], ["La", 0.824, 0.4561, 0.7258], ["O", 0.8341, 0.1555, 0.9623], ["La", 0.6153, 0.0103, 0.6959], ["O", 0.1533, 0.3058, 0.6339], ["Ga", 0.5465, 0.9523, 0.8739], ["O", 0.3047, 0.6317, 0.7562], ["O", 0.8278, 0.1425, 0.6332], ["La", 0.7163, 0.2198, 0.9317], ["O", 0.0708, 0.3871, 0.7324], ["O", 0.5815, 0.9116, 0.8071], ["O", 0.9761, 0.9794, 0.6311], ["O", 0.0073, 0.1299, 0.751], ["O", 0.4181, 0.9195, 0.7295], ["Ga", 0.6738, 0.4944, 0.6498], ["La", 0.1573, 0.4965, 0.931], ["O", 0.3742, 0.8201, 0.8591], ["La", 0.5442, 0.752, 0.9374], ["O", 0.7871, 0.9404, 0.6815], ["Ga", 0.8134, 0.9719, 0.644], ["O", 0.1605, 0.8153, 0.633], ["O", 0.8282, 0.2932, 0.7627], ["O", 0.652, 0.825, 0.63], ["O", 0.8186, 0.2541, 0.7031], ["O", 0.7369, 0.0101, 0.7361], ["O", 0.5111, 0.0462, 0.9031], ["O", 0.1105, 0.8321, 0.9635], ["Ga", 0.7287, 0.8867, 0.8175], ["O", 0.8295, 0.8833, 0.7859], ["La", 0.8698, 0.8596, 0.8761], ["La", 0.9969, 0.3454, 0.6634], ["O", 0.3339, 0.6788, 0.628], ["O", 0.9419, 0.272, 0.91], ["O", 0.5782, 0.6277, 0.7729]]}, "structure_after_r2scan": {"lattice_angstrom": [[9.567, 5.524, 0.0], [-9.567, 5.524, 0.0], [0.0, 0.0, 47.365]], "sites_fractional": [["Ga", 0.9999, 0.4962, 0.5909], ["Ga", 0.165, 0.8289, 0.5919], ["Ga", 0.9967, 0.9964, 0.5927], ["Ga", 0.1643, 0.3277, 0.596], ["Ga", 0.3319, 0.6605, 0.5908], ["Ga", 0.3337, 0.1649, 0.591], ["Ga", 0.5003, 0.4971, 0.5928], ["Ga", 0.6626, 0.8282, 0.591], ["Ga", 0.5006, 0.9984, 0.5907], ["Ga", 0.6662, 0.3321, 0.593], ["Ga", 0.8321, 0.6626, 0.5935], ["Ga", 0.8335, 0.1642, 0.5937], ["N", 0.166, 0.6644, 0.5779], ["N", 0.3308, 0.9954, 0.5784], ["N", 0.1647, 0.1624, 0.5795], ["N", 0.3314, 0.4926, 0.5795], ["N", 0.4982, 0.8315, 0.5777], ["N", 0.5012, 0.3315, 0.5785], ["N", 0.6682, 0.6636, 0.5787], ["N", 0.8317, 0.9978, 0.5787], ["N", 0.6678, 0.1669, 0.5796], ["N", 0.831, 0.4968, 0.5789], ["N", 0.9983, 0.8292, 0.5799], ["N", 0.9998, 0.3288, 0.5793], ["Ga", 0.1667, 0.6666, 0.5372], ["Ga", 0.3327, 0.9993, 0.5373], ["Ga", 0.1661, 0.1668, 0.5382], ["Ga", 0.3326, 0.4979, 0.5382], ["Ga", 0.4999, 0.8332, 0.5371], ["Ga", 0.5006, 0.3337, 0.5376], ["Ga", 0.6672, 0.6661, 0.5377], ["Ga", 0.8333, 0.0003, 0.5378], ["Ga", 0.6677, 0.1675, 0.5379], ["Ga", 0.8326, 0.4996, 0.5377], ["Ga", 0.9995, 0.8327, 0.538], ["Ga", 0.0005, 0.3322, 0.5382], ["N", 0.0, 0.5, 0.524], ["N", 0.1667, 0.8333, 0.524], ["N", 0.0, 0.0, 0.524], ["N", 0.1667, 0.3333, 0.524], ["N", 0.3333, 0.6667, 0.524], ["N", 0.3333, 0.1667, 0.524], ["N", 0.5, 0.5, 0.524], ["N", 0.6667, 0.8333, 0.524], ["N", 0.5, 0.0, 0.524], ["N", 0.6667, 0.3333, 0.524], ["N", 0.8333, 0.6667, 0.524], ["N", 0.8333, 0.1667, 0.524], ["Ga", 0.0, 0.5, 0.4827], ["Ga", 0.1667, 0.8333, 0.4827], ["Ga", 0.0, 0.0, 0.4827], ["Ga", 0.1667, 0.3333, 0.4827], ["Ga", 0.3333, 0.6667, 0.4827], ["Ga", 0.3333, 0.1667, 0.4827], ["Ga", 0.5, 0.5, 0.4827], ["Ga", 0.6667, 0.8333, 0.4827], ["Ga", 0.5, 0.0, 0.4827], ["Ga", 0.6667, 0.3333, 0.4827], ["Ga", 0.8333, 0.6667, 0.4827], ["Ga", 0.8333, 0.1667, 0.4827], ["N", 0.1667, 0.6667, 0.4692], ["N", 0.3333, 1.0, 0.4692], ["N", 0.1667, 0.1667, 0.4692], ["N", 0.3333, 0.5, 0.4692], ["N", 0.5, 0.8333, 0.4692], ["N", 0.5, 0.3333, 0.4692], ["N", 0.6667, 0.6667, 0.4692], ["N", 0.8333, 1.0, 0.4692], ["N", 0.6667, 0.1667, 0.4692], ["N", 0.8333, 0.5, 0.4692], ["N", 0.0, 0.8333, 0.4692], ["N", 1.0, 0.3333, 0.4692], ["Ga", 0.1667, 0.6667, 0.4279], ["Ga", 0.3333, 1.0, 0.4279], ["Ga", 0.1667, 0.1667, 0.4279], ["Ga", 0.3333, 0.5, 0.4279], ["Ga", 0.5, 0.8333, 0.4279], ["Ga", 0.5, 0.3333, 0.4279], ["Ga", 0.6667, 0.6667, 0.4279], ["Ga", 0.8333, 1.0, 0.4279], ["Ga", 0.6667, 0.1667, 0.4279], ["Ga", 0.8333, 0.5, 0.4279], ["Ga", 0.0, 0.8333, 0.4279], ["Ga", 1.0, 0.3333, 0.4279], ["N", 0.0, 0.5, 0.4144], ["N", 0.1667, 0.8333, 0.4144], ["N", 0.0, 0.0, 0.4144], ["N", 0.1667, 0.3333, 0.4144], ["N", 0.3333, 0.6667, 0.4144], ["N", 0.3333, 0.1667, 0.4144], ["N", 0.5, 0.5, 0.4144], ["N", 0.6667, 0.8333, 0.4144], ["N", 0.5, 0.0, 0.4144], ["N", 0.6667, 0.3333, 0.4144], ["N", 0.8333, 0.6667, 0.4144], ["N", 0.8333, 0.1667, 0.4144], ["Ga", 0.0, 0.5, 0.373], ["Ga", 0.1667, 0.8333, 0.373], ["Ga", 0.0, 0.0, 0.373], ["Ga", 0.1667, 0.3333, 0.373], ["Ga", 0.3333, 0.6667, 0.373], ["Ga", 0.3333, 0.1667, 0.373], ["Ga", 0.5, 0.5, 0.373], ["Ga", 0.6667, 0.8333, 0.373], ["Ga", 0.5, 0.0, 0.373], ["Ga", 0.6667, 0.3333, 0.373], ["Ga", 0.8333, 0.6667, 0.373], ["Ga", 0.8333, 0.1667, 0.373], ["N", 0.1667, 0.6667, 0.3595], ["N", 0.3333, 1.0, 0.3595], ["N", 0.1667, 0.1667, 0.3595], ["N", 0.3333, 0.5, 0.3595], ["N", 0.5, 0.8333, 0.3595], ["N", 0.5, 0.3333, 0.3595], ["N", 0.6667, 0.6667, 0.3595], ["N", 0.8333, 1.0, 0.3595], ["N", 0.6667, 0.1667, 0.3595], ["N", 0.8333, 0.5, 0.3595], ["N", 0.0, 0.8333, 0.3595], ["N", 1.0, 0.3333, 0.3595], ["H", 0.3333, 1.0, 0.338], ["H", 0.1667, 0.1667, 0.338], ["H", 0.3333, 0.5, 0.338], ["H", 0.5, 0.8333, 0.338], ["H", 0.6667, 0.6667, 0.338], ["H", 0.6667, 0.1667, 0.338], ["H", 0.8333, 0.5, 0.338], ["H", 0.0, 0.8333, 0.338], ["H", 1.0, 0.3333, 0.338], ["Ga", 0.0003, 0.5032, 0.9967], ["Ga", 0.1655, 0.8355, 0.9995], ["Ga", 0.9978, 0.0005, 0.0081], ["Ga", 0.1697, 0.3389, 0.9976], ["Ga", 0.3363, 0.6722, 0.9991], ["Ga", 0.3359, 0.1686, 0.9976], ["Ga", 0.5021, 0.5083, 0.9987], ["Ga", 0.6786, 0.8404, 0.0011], ["Ga", 0.5062, 0.0021, 0.9981], ["Ga", 0.6625, 0.3375, 0.9975], ["Ga", 0.8292, 0.6673, 0.0082], ["Ga", 0.8359, 0.1716, 0.9993], ["N", 0.166, 0.6691, 0.0126], ["N", 0.3357, 0.0016, 0.0125], ["N", 0.168, 0.1688, 0.0125], ["N", 0.3336, 0.5032, 0.013], ["N", 0.5067, 0.8364, 0.0132], ["N", 0.4983, 0.3379, 0.0127], ["N", 0.6655, 0.6689, 0.0158], ["N", 0.8369, 0.0093, 0.0159], ["N", 0.6689, 0.1734, 0.0125], ["N", 0.8335, 0.5013, 0.0129], ["N", 0.9985, 0.8339, 0.0154], ["N", 0.0034, 0.3395, 0.0124], ["Ga", 0.1665, 0.6661, 0.0538], ["Ga", 0.3347, 0.0008, 0.0537], ["Ga", 0.17, 0.1702, 0.0548], ["Ga", 0.3334, 0.5007, 0.054], ["Ga", 0.5, 0.8338, 0.0542], ["Ga", 0.5001, 0.3342, 0.0538], ["Ga", 0.6639, 0.6662, 0.0563], ["Ga", 0.8318, 0.0015, 0.0564], ["Ga", 0.6665, 0.1673, 0.0537], ["Ga", 0.8335, 0.497, 0.0548], ["Ga", 0.0016, 0.8333, 0.0569], ["Ga", 0.0009, 0.3344, 0.0536], ["N", 0.0, 0.5, 0.0683], ["N", 0.1667, 0.8333, 0.0683], ["N", 0.0, 0.0, 0.0683], ["N", 0.1667, 0.3333, 0.0683], ["N", 0.3333, 0.6667, 0.0683], ["N", 0.3333, 0.1667, 0.0683], ["N", 0.5, 0.5, 0.0683], ["N", 0.6667, 0.8333, 0.0683], ["N", 0.5, 0.0, 0.0683], ["N", 0.6667, 0.3333, 0.0683], ["N", 0.8333, 0.6667, 0.0683], ["N", 0.8333, 0.1667, 0.0683], ["Ga", 0.0, 0.5, 0.1097], ["Ga", 0.1667, 0.8333, 0.1097], ["Ga", 0.0, 0.0, 0.1097], ["Ga", 0.1667, 0.3333, 0.1097], ["Ga", 0.3333, 0.6667, 0.1097], ["Ga", 0.3333, 0.1667, 0.1097], ["Ga", 0.5, 0.5, 0.1097], ["Ga", 0.6667, 0.8333, 0.1097], ["Ga", 0.5, 0.0, 0.1097], ["Ga", 0.6667, 0.3333, 0.1097], ["Ga", 0.8333, 0.6667, 0.1097], ["Ga", 0.8333, 0.1667, 0.1097], ["N", 0.1667, 0.6667, 0.1232], ["N", 0.3333, 1.0, 0.1232], ["N", 0.1667, 0.1667, 0.1232], ["N", 0.3333, 0.5, 0.1232], ["N", 0.5, 0.8333, 0.1232], ["N", 0.5, 0.3333, 0.1232], ["N", 0.6667, 0.6667, 0.1232], ["N", 0.8333, 1.0, 0.1232], ["N", 0.6667, 0.1667, 0.1232], ["N", 0.8333, 0.5, 0.1232], ["N", 0.0, 0.8333, 0.1232], ["N", 1.0, 0.3333, 0.1232], ["Ga", 0.1667, 0.6667, 0.1645], ["Ga", 0.3333, 1.0, 0.1645], ["Ga", 0.1667, 0.1667, 0.1645], ["Ga", 0.3333, 0.5, 0.1645], ["Ga", 0.5, 0.8333, 0.1645], ["Ga", 0.5, 0.3333, 0.1645], ["Ga", 0.6667, 0.6667, 0.1645], ["Ga", 0.8333, 1.0, 0.1645], ["Ga", 0.6667, 0.1667, 0.1645], ["Ga", 0.8333, 0.5, 0.1645], ["Ga", 0.0, 0.8333, 0.1645], ["Ga", 1.0, 0.3333, 0.1645], ["N", 0.0, 0.5, 0.178], ["N", 0.1667, 0.8333, 0.178], ["N", 0.0, 0.0, 0.178], ["N", 0.1667, 0.3333, 0.178], ["N", 0.3333, 0.6667, 0.178], ["N", 0.3333, 0.1667, 0.178], ["N", 0.5, 0.5, 0.178], ["N", 0.6667, 0.8333, 0.178], ["N", 0.5, 0.0, 0.178], ["N", 0.6667, 0.3333, 0.178], ["N", 0.8333, 0.6667, 0.178], ["N", 0.8333, 0.1667, 0.178], ["Ga", 0.0, 0.5, 0.2193], ["Ga", 0.1667, 0.8333, 0.2193], ["Ga", 0.0, 0.0, 0.2193], ["Ga", 0.1667, 0.3333, 0.2193], ["Ga", 0.3333, 0.6667, 0.2193], ["Ga", 0.3333, 0.1667, 0.2193], ["Ga", 0.5, 0.5, 0.2193], ["Ga", 0.6667, 0.8333, 0.2193], ["Ga", 0.5, 0.0, 0.2193], ["Ga", 0.6667, 0.3333, 0.2193], ["Ga", 0.8333, 0.6667, 0.2193], ["Ga", 0.8333, 0.1667, 0.2193], ["N", 0.1667, 0.6667, 0.2328], ["N", 0.3333, 1.0, 0.2328], ["N", 0.1667, 0.1667, 0.2328], ["N", 0.3333, 0.5, 0.2328], ["N", 0.5, 0.8333, 0.2328], ["N", 0.5, 0.3333, 0.2328], ["N", 0.6667, 0.6667, 0.2328], ["N", 0.8333, 1.0, 0.2328], ["N", 0.6667, 0.1667, 0.2328], ["N", 0.8333, 0.5, 0.2328], ["N", 0.0, 0.8333, 0.2328], ["N", 1.0, 0.3333, 0.2328], ["H", 0.3333, 1.0, 0.2544], ["H", 0.1667, 0.1667, 0.2544], ["H", 0.3333, 0.5, 0.2544], ["H", 0.5, 0.8333, 0.2544], ["H", 0.6667, 0.6667, 0.2544], ["H", 0.6667, 0.1667, 0.2544], ["H", 0.8333, 0.5, 0.2544], ["H", 0.0, 0.8333, 0.2544], ["H", 1.0, 0.3333, 0.2544], ["Ga", 0.2287, 0.1224, 0.8687], ["O", 0.0169, 0.5935, 0.6842], ["O", 0.8416, 0.7091, 0.7381], ["O", 0.483, 0.0024, 0.6303], ["O", 0.6433, 0.872, 0.888], ["Ga", 0.4927, 0.1632, 0.6475], ["La", 0.4723, 0.3732, 0.9297], ["O", 0.3408, 0.682, 0.9606], ["O", 0.1634, 0.726, 0.913], ["O", 0.6391, 0.143, 0.8529], ["O", 0.6566, 0.364, 0.8096], ["O", 0.3501, 0.1586, 0.8993], ["La", 0.5024, 0.5169, 0.7314], ["O", 0.1397, 0.9394, 0.8557], ["O", 0.4103, 0.1726, 0.8465], ["La", 0.7586, 0.5419, 0.8403], ["La", 0.2525, 0.676, 0.7128], ["O", 0.9129, 0.6806, 0.8804], ["O", 0.0649, 0.627, 0.7552], ["O", 0.0999, 0.396, 0.7961], ["O", 0.0474, 0.1954, 0.6905], ["O", 0.6042, 0.3761, 0.7446], ["La", 0.3301, 0.9758, 0.9341], ["La", 0.3722, 0.9813, 0.8152], ["O", 0.5159, 0.9979, 0.9598], ["Ga", 0.3382, 0.8271, 0.6426], ["O", 0.6402, 0.5285, 0.6859], ["La", 0.5368, 0.8301, 0.7614], ["O", 0.1734, 0.3331, 0.9588], ["O", 0.8396, 0.6376, 0.6336], ["O", 0.4002, 0.8141, 0.6767], ["Ga", 0.1062, 0.5248, 0.8213], ["La", 0.0059, 0.1175, 0.9361], ["La", 0.0985, 0.1351, 0.7901], ["O", 0.2081, 0.5363, 0.8543], ["Ga", 0.5318, 0.2023, 0.8776], ["O", 0.9865, 0.5062, 0.9579], ["La", 0.1418, 0.7319, 0.8655], ["O", 0.2157, 0.2441, 0.8406], ["O", 0.9087, 0.093, 0.8291], ["Ga", 0.4017, 0.3215, 0.8281], ["O", 0.5184, 0.1141, 0.7813], ["Ga", 0.0709, 0.7484, 0.7832], ["O", 0.9299, 0.4378, 0.8376], ["O", 0.5433, 0.7415, 0.7153], ["Ga", 0.8794, 0.2219, 0.7363], ["O", 0.6592, 0.3562, 0.9591], ["O", 0.2988, 0.4893, 0.6948], ["Ga", 0.1247, 0.4946, 0.7631], ["Ga", 0.0038, 0.6466, 0.6485], ["Ga", 0.7906, 0.7226, 0.7745], ["O", 0.5265, 0.5094, 0.631], ["Ga", 0.1723, 0.3203, 0.717], ["O", 0.0763, 0.1271, 0.8886], ["La", 0.0338, 0.2849, 0.8616], ["O", 0.7456, 0.8522, 0.9657], ["O", 0.644, 0.3666, 0.8967], ["O", 0.5157, 0.4824, 0.8458], ["O", 0.9992, 0.4992, 0.6292], ["O", 0.5306, 0.5505, 0.9612], ["Ga", 0.5448, 0.2945, 0.7785], ["O", 0.1716, 0.7122, 0.812], ["La", 0.4675, 0.655, 0.8599], ["La", 0.9006, 0.9416, 0.7202], ["La", 0.5048, 0.6619, 0.6658], ["O", 0.1782, 0.9422, 0.7802], ["La", 0.9493, 0.6908, 0.9317], ["O", 0.3363, 0.1697, 0.9591], ["La", 0.3258, 0.0736, 0.7299], ["O", 0.893, 0.6751, 0.7988], ["O", 0.3461, 0.1646, 0.6297], ["O", 0.3036, 0.2821, 0.7307], ["La", 0.761, 0.219, 0.8058], ["O", 0.4141, 0.5724, 0.9065], ["O", 0.4576, 0.127, 0.6846], ["O", 0.6502, 0.3276, 0.6339], ["O", 0.7282, 0.7691, 0.8389], ["O", 0.1269, 0.9895, 0.7044], ["O", 0.9277, 0.8813, 0.9213], ["La", 0.1693, 0.1261, 0.6615], ["O", 0.3701, 0.2676, 0.791], ["La", 0.8377, 0.4891, 0.7261], ["O", 0.8449, 0.1593, 0.9611], ["La", 0.605, 0.0161, 0.6979], ["O", 0.1475, 0.3042, 0.634], ["Ga", 0.572, 0.9779, 0.8732], ["O", 0.3145, 0.6078, 0.7562], ["O", 0.8285, 0.1485, 0.633], ["La", 0.7507, 0.2539, 0.9305], ["O", 0.0685, 0.4093, 0.7277], ["O", 0.6184, 0.9437, 0.8073], ["O", 0.9772, 0.984, 0.6319], ["O", 0.0187, 0.1704, 0.7483], ["O", 0.4062, 0.909, 0.7316], ["Ga", 0.6659, 0.4956, 0.6498], ["La", 0.1787, 0.5166, 0.9301], ["O", 0.3983, 0.8529, 0.8577], ["La", 0.5607, 0.7717, 0.937], ["O", 0.7695, 0.9409, 0.6811], ["Ga", 0.8145, 0.9797, 0.6443], ["O", 0.1638, 0.81, 0.6329], ["O", 0.8443, 0.3254, 0.7625], ["O", 0.6599, 0.8289, 0.6294], ["O", 0.8102, 0.2621, 0.7021], ["O", 0.7359, 0.029, 0.7381], ["O", 0.543, 0.0701, 0.9039], ["O", 0.1255, 0.8474, 0.9628], ["Ga", 0.7665, 0.9176, 0.8149], ["O", 0.8663, 0.9152, 0.7829], ["La", 0.9031, 0.8892, 0.8735], ["La", 0.9912, 0.3437, 0.6647], ["O", 0.3415, 0.6742, 0.629], ["O", 0.9743, 0.2982, 0.9088], ["O", 0.6031, 0.6558, 0.7737]]}, "definitions": "The barrier for holes is the channel's valence edge less the insulator's, and that for electrons is the insulator's conduction edge less the channel's. By our own rule, the glass's valence edge passes over one filled level for every 20 anions, which in oxides usually puts it 0.2 to 0.7 eV under the highest, and with nitrogen can put it further. Its conduction edge passes over up to as many empty levels that are spread over fewer than ten atoms.", "run_times": ["r²SCAN and HSE06 on the channel's crystal (4 atoms): 11 s on 16 vCPUs (Intel Xeon).", "melt, quench and vibrations of the glass with PET-MAD, 6 runs (100 atoms): 925 to 2,149 s each on 4 vCPUs (AMD EPYC, Intel Xeon).", "r²SCAN relaxation of the glass in the DFT code, 6 runs (100 atoms): 144 to 600 s each on 16 vCPUs (AMD EPYC).", "levels of the glass in the DFT code, once with HSE06 and twice with dielectric-dependent PBE0, 6 runs (100 atoms): 343 to 1,923 s each on 16 vCPUs (AMD EPYC, Intel Xeon).", "melt and quench of the insulator on the channel with PET-MAD, 10 runs (282 atoms): 697 to 1,788 s each on 16 vCPUs (AMD EPYC, Intel Xeon).", "r²SCAN relaxation of the stack in the DFT code, 10 runs (372 atoms): 405 to 843 s each on 16 vCPUs (AMD EPYC, Intel Xeon)."]}